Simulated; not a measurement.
{"material": "amorphous Ta₀.₈La₀.₂O₂.₃ on 4H-SiC", "family": "amorphous insulators on GaN and silicon carbide", "design": {"channel": "4H-SiC", "host": "Ta", "guest": "La", "share": 0.2, "nitrogen": 0}, "what": "band alignment of amorphous Ta₀.₈La₀.₂O₂.₃ on 4H-SiC(0001)", "method": "The line-up is the mean of 10 stacks in r²SCAN, and the insulator's edges are the median of 6 vibrating cells in dielectric-dependent PBE0. All were quenched with the learned potential PET-MAD. The channel's edges are HSE06's, with spin–orbit coupling. The code is our DFT code, but for the channel's lattice and spin–orbit shift and the permittivity, which are VASP's. The interfaces are abrupt, with no interlayer. A stack has a gap if r²SCAN gives it over 0.3 eV at its one k-point. The others are averaged in, and the barriers are unsound if they are the majority. The optical permittivity is from r²SCAN in VASP.", "check_against_measurements": {"summary": "Barriers for holes were compared with 18 photoemission values from three groups, mostly of simple oxides on GaN. A change of insulator within one group's values was 0.63 eV off, against 1.03 eV for predicting no change, but among the metal oxides alone it was hardly better than predicting no change. Barriers for electrons failed the same check (1.6 eV off, no better than no change), and oxynitrides, the interface's own dipole and the other properties are unchecked.", "properties": {"barrier for holes": {"bar": "missed, with an error in a change of 0.63 eV, where 0.5 was allowed and predicting no change gives 1.03", "least_change_taken_as_resolved": "0.65 eV"}}, "failed": {"barrier for electrons": "an error in a change of 1.63 eV, against a bar of 0.50 and 1.60 for predicting no change"}}, "known_limit": "Against 12 measured cases on GaN and SiC, ten of this method's conduction edges were within about 0.8 eV, as often high as low. MgO's was about 3 eV too low, and that of an oxide of Al and Ti 1.5 eV too high. So a change in the barrier for electrons between insulators was no better than predicting none.", "caveats": ["By our own rule, a cell is partly crystallised if its cations' strongest Bragg peak is over half a perfect crystal's. Glassy ones have 0.15 to 0.4 of it, and some lie between.", "The hybrid's gaps of these glasses can miss those of real films by about 2 eV either way. Silica's is 9.9 eV against a measured 8.9 (Afanas'ev and Stesmans, 2000), and MgO's barriers on GaN are 2.3 eV for holes and 0.1 for electrons, against a measured 1.2 and 2.8 (Supardan and colleagues, 2019)."], "percent_of_stacks_with_a_gap": 100.0, "channel_gap_ev": 3.137, "values": {"electron_barrier_ev": 0.462, "hole_barrier_ev": 2.09, "insulator_gap_ev": 5.689, "density_g_cm3": 6.934, "optical_permittivity": 3.995}, "standard_errors_of_sampling": {"electron_barrier_ev": 0.133, "hole_barrier_ev": 0.132, "insulator_gap_ev": 0.113, "density_g_cm3": 0.103, "optical_permittivity": 0.081}, "partly_crystallised_but_counted_with_the_rest": {"stacks": "0 of 10", "cells_of_the_glass": "0 of 6"}, "definitions": "The barrier for holes is the channel's valence edge less the insulator's, and that for electrons is the insulator's conduction edge less the channel's. By our own rule, the glass's valence edge passes over one filled level for every 20 anions, which in oxides usually puts it 0.2 to 0.7 eV under the highest, and with nitrogen can put it further. Its conduction edge passes over up to as many empty levels that are spread over fewer than ten atoms.", "run_times": ["r²SCAN and HSE06 on the channel's crystal in our DFT code (8 atoms): 8 s on 16 vCPUs (Intel Xeon).", "melt, quench and vibrations of the glass with PET-MAD, 6 runs (99 atoms): 1,501 to 2,446 s each on 4 vCPUs (AMD EPYC).", "r²SCAN relaxation of the glass in our DFT code, 6 runs (99 atoms): 170 to 598 s each on 16 vCPUs (AMD EPYC, Intel Xeon).", "levels of the glass in our DFT code, once with HSE06 and twice with dielectric-dependent PBE0, 6 runs (99 atoms): 294 to 474 s each on 16 vCPUs (AMD EPYC, Intel Xeon).", "melt and quench of the insulator on the channel with PET-MAD, 10 runs (279 atoms): 674 to 2,924 s each on 16 vCPUs (AMD EPYC, Intel Xeon).", "r²SCAN relaxation of the stack in our DFT code, 10 runs (375 atoms): 217 to 398 s each on 16 vCPUs (AMD EPYC, Intel Xeon)."]}